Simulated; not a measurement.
{"formula": "Sr2Rh4PdSn3", "space_group": "P-4m2", "property": "plasma frequency and Fermi velocity", "method": {"name": "r²SCAN", "program": "The DFT code and BoltzTraP2 26.3.1", "known_error": "In our tests on 28 metals, its plasma frequencies missed the measured ones by 13% in the median and were mostly too high, most of all in the magnets Fe and FeSn, at 1.7 and 2.6 times the measured."}, "notes": ["BoltzTraP2 interpolated the bands from 252 irreducible k-points. The sums over the Fermi surface are at 300 K, without spin–orbit coupling. The plasma frequency is Drude's, unscreened. All electrons are taken to have one mean free path λ, which isn't calculated. Correlations that make electrons heavier are left out."], "values": {"plasma_frequency_eV": 2.42, "rms_fermi_velocity_1e5_m_per_s": 3.53, "resistivity_times_mean_free_path_1e-16_ohm_m2": 33.9, "lowest_plasma_frequency_eV": 1.53, "highest_plasma_frequency_eV": 2.77, "resistivity_times_mean_free_path_along_best_axis_1e-16_ohm_m2": 27.1, "resistivity_times_mean_free_path_along_worst_axis_1e-16_ohm_m2": 67.0}, "structure": {"cell": {"a": 4.424, "c": 10.941}, "sites": [["Sr", "2g", 0, 0.5, 0.2546], ["Rh", "1a", 0, 0, 0], ["Rh", "1b", 0.5, 0.5, 0], ["Rh", "2g", 0, 0.5, 0.6336], ["Pd", "1c", 0.5, 0.5, 0.5], ["Sn", "1d", 0, 0, 0.5], ["Sn", "2g", 0, 0.5, 0.8728]], "relaxed_in": "r²SCAN", "starting_structure": "a calculated one from the Alexandria database"}, "ground_state": {"method": "r²SCAN", "program": "dft", "energy_above_hull_meV_per_atom": 45, "magnetic_order": "none"}, "notes_on_the_results": {"notes": ["The plasma frequency is 2.77 eV in the ab plane and 1.53 along c, with a root mean square of 2.42. On their own k-mesh, these sums have 0.39 states per eV and atom at the Fermi level.", "The resistivity times λ is 27.1 × 10⁻¹⁶ Ω m² in the ab plane and 67.0 along c, with a harmonic mean of 33.9."]}, "run_times": {"this_property": ["r²SCAN single point with band energies (10 atoms, 200 k-points, bands at 50 k-points): 39 s on 4 vCPUs (AMD EPYC).", "r²SCAN single point with band energies, 4 runs (10 atoms, 200 k-points): from 16 s (bands at 105 k-points) to 36 s (bands at 320 k-points) on 16 vCPUs (AMD EPYC), summing to 2.0 min.", "BoltzTraP2, band interpolation and Boltzmann transport, 3 runs (10 atoms, 9 bands): from 4 s (50 irreducible k-points) to 4 s (252 irreducible k-points) on 4 vCPUs (AMD EPYC), summing to 12 s.", "Together these used 36 vCPU-minutes."]}}